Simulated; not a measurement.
{"material": "amorphous SiO₂/largely crystalline HfO₂ with an oxide layer of 75% Ca and 25% In", "family": "dipole layers between amorphous silica and largely crystalline hafnia", "design": {"dopant": "In", "codopant": "Ca", "share": 75}, "added_cations_1e14_per_cm2": {"Ca": 5.44, "In": 1.81}, "method": "Learned potentials made this structure. NEP89 quenched the two films, and PET-MAD relaxed them, and then, with every mass set to 25 u, melted the middle of the stack at 5000 K, held it at 3200 K for 4.5 ps, cooled it to 1400 K in 9 ps and then to 100 K, and relaxed it. r²SCAN at 500 eV (PAW, Γ point, dipole correction) then relaxed it for up to 12 steps, towards 0.12 eV/Å. Atoms tagged 0 stayed where the potentials put them, and those tagged 2 moved as one body. The undoped stacks' and crystalline oxides' values were calculated beforehand in the DFT code, with the same PAW files. A threshold shift is the vacuum step of a blank, which is the same stack with a layer of HfO₂, less this stack's.", "check_against_measurements": "This method missed its check: for six elements, differences between mean shifts were 0.32 V off, where 0.25 was allowed and predicting no change gives 0.44. That supports a large change's direction, and not its size. The other quantities are unchecked. No measured shift was compared for Ca. No measured shift was compared for In.", "limits": "There is no silicon channel, gate metal or fixed charge, and the layer was put at the interface by hand. The potentials have no explicit long-range electrostatics. PET-MAD's energies favour large dipoles more than r²SCAN's do, so it probably exaggerates differences between layers. The slab's free faces can set its gap. The melt's height is fixed by an assumed volume for each oxide, which the added thickness mostly repeats.", "note": "This is one small glass. Its step scatters from glass to glass by 0.6 to 1.2 V, depending on the layer, so only the mean of many is a prediction. A state's shares are as the DFT code divides it among the atoms, and another division would give other shares.", "zero_of_the_shifts": "The blank only adds HfO₂ to HfO₂, which should shift nothing, yet its vacuum step lies 0.26 ± 0.05 V from that of the stack with no layer, for an unknown cause. So the zero of these shifts is unsure by about that much, and those from the blank were mostly more negative than the measured ones.", "threshold_shift_of_all_cells_V": {"mean": -0.703, "standard_error": 0.071, "cells": 127, "mean_from_the_stack_with_no_layer": -0.442}, "r2SCAN": {"vacuum_step_hafnia_less_silica_eV": 0.882, "slab_gap_eV": 3.074, "highest_filled_state_shares": {"Si": 0.0, "O": 0.94, "Hf": 0.02, "Ca": 0.02, "In": 0.01}, "lowest_empty_state_shares": {"Si": 0.15, "O": 0.61, "Hf": 0.01, "Ca": 0.05, "In": 0.18}, "threshold_shift_V": -2.149, "largest_force_left_eV_per_angstrom": 0.779, "dopants": {"Ca": {"effective_coordination_number": 4.87, "oxygen_bond_angstrom": 2.323, "share_of_its_oxygens_on_Si": 0.61, "share_of_its_oxygens_on_Hf": 0.5}, "In": {"effective_coordination_number": 4.19, "oxygen_bond_angstrom": 2.112, "share_of_its_oxygens_on_Si": 0.44, "share_of_its_oxygens_on_Hf": 0.33}}, "Si_O_Si_bridges": 42, "oxygens_on_one_Si": 12, "O_O_bonds": 0}, "structure_from_the_learned_potentials": {"cell_angstrom": [10.5, 10.5, 29.0], "elements": "Si O Si O O O O O O Si O O Si O O O Si O O O Si O O O Si O O O O O Si O Si Si Si Si Si Si O O O O O Si Si O O O Si O O Si O Si Si O O Si O Si O O O O Si O O O O O Si O O O O Hf O O O O Hf O O Hf O Hf Hf O O O O O Hf O Hf O Hf O Hf Hf Hf O Hf O Hf O Hf O Hf O O Hf O O Hf O Hf O O O O O O Hf Hf Hf Hf O O O O Hf O O O O O O O O O Hf O O Ca Ca O Ca O Ca Ca In O O In O O O O Ca O", "tags": "11010110011110111000000011111010111100011100100100101001100110111001000112222112122212121111211211121212221122211211221112111221122222221111221211111111111111111", "positions_angstrom": [[8.821, 3.952, 12.806], [8.137, 2.661, 13.556], [9.562, 9.841, 6.733], [10.303, 7.714, 12.163], [8.583, 8.67, 6.125], [9.863, 3.439, 11.675], [3.403, 1.552, 12.131], [3.155, 3.699, 8.289], [9.185, 4.072, 6.029], [4.245, 6.774, 11.083], [3.082, 10.241, 10.47], [1.014, 0.204, 12.13], [8.209, 7.53, 9.7], [2.905, 9.26, 8.021], [4.307, 8.096, 10.081], [6.034, 3.794, 10.109], [2.899, 8.884, 9.625], [1.441, 1.63, 7.724], [7.373, 2.01, 6.208], [2.531, 6.176, 7.738], [7.741, 3.559, 6.66], [5.068, 5.57, 8.018], [2.299, 7.861, 5.798], [6.284, 1.317, 8.48], [2.575, 0.122, 12.018], [1.342, 3.07, 10.041], [9.825, 7.411, 9.551], [1.839, 3.778, 12.57], [6.378, 0.096, 12.428], [8.574, 0.166, 7.75], [6.808, 9.868, 13.796], [7.752, 3.458, 8.315], [4.053, 8.389, 13.837], [6.948, 2.573, 9.421], [2.992, 2.733, 13.188], [8.197, 1.815, 15.012], [7.122, 0.737, 7.223], [2.515, 6.272, 6.121], [0.587, 4.054, 7.744], [3.273, 9.618, 13.125], [7.808, 2.949, 16.092], [3.492, 5.637, 10.165], [2.121, 0.061, 5.82], [1.067, 1.28, 6.155], [6.753, 5.123, 10.784], [4.037, 5.784, 5.644], [10.129, 0.573, 5.821], [1.713, 7.968, 10.226], [3.575, 5.255, 8.573], [0.416, 9.106, 7.245], [7.452, 4.509, 12.101], [7.108, 8.424, 6.824], [9.516, 5.072, 13.699], [5.492, 5.781, 6.458], [1.964, 9.177, 6.695], [7.857, 8.647, 10.779], [5.609, 8.804, 14.116], [1.657, 3.068, 8.46], [7.347, 8.009, 8.384], [0.842, 3.982, 11.292], [7.787, 5.953, 9.891], [6.373, 9.893, 6.665], [3.775, 7.143, 12.626], [0.769, 5.559, 10.902], [0.389, 7.14, 10.774], [0.985, 2.749, 5.446], [1.237, 5.369, 5.573], [7.464, 1.714, 10.637], [6.233, 7.219, 6.192], [6.572, 4.59, 6.132], [0.334, 4.105, 6.143], [5.711, 6.207, 11.325], [9.421, 1.654, 18.016], [2.302, 8.246, 21.733], [0.538, 3.312, 23.548], [4.05, 7.132, 22.02], [5.796, 5.725, 21.534], [0.622, 1.643, 19.929], [4.058, 1.493, 19.858], [7.555, 0.505, 23.485], [5.775, 0.302, 19.27], [4.046, 3.316, 23.547], [0.545, 0.503, 23.491], [4.044, 1.881, 22.022], [2.18, 7.292, 17.823], [0.55, 7.129, 22.027], [9.325, 5.608, 19.465], [7.542, 3.315, 23.544], [2.484, 4.219, 18.366], [9.107, 9.413, 17.532], [7.717, 6.331, 15.412], [9.671, 1.182, 15.008], [9.293, 4.465, 23.122], [2.395, 1.983, 14.498], [6.023, 5.555, 19.421], [2.289, 0.468, 21.537], [9.4, 0.172, 19.305], [4.094, 6.657, 19.641], [7.625, 2.855, 18.251], [2.292, 4.464, 23.122], [2.286, 0.39, 19.387], [5.794, 2.996, 21.727], [7.591, 8.233, 18.127], [4.043, 5.756, 23.488], [0.54, 1.878, 22.02], [4.057, 8.564, 23.548], [2.088, 5.851, 19.406], [0.463, 6.963, 19.946], [5.795, 4.466, 23.116], [7.55, 8.565, 23.546], [5.801, 8.248, 21.725], [4.151, 7.964, 17.832], [7.605, 4.369, 19.805], [9.293, 5.725, 21.541], [0.389, 8.354, 17.162], [9.227, 6.872, 17.877], [9.303, 9.717, 23.117], [9.304, 8.246, 21.733], [0.514, 4.501, 19.805], [2.056, 1.517, 17.688], [7.594, 9.606, 19.578], [0.555, 8.561, 23.554], [5.897, 6.8, 17.736], [0.639, 3.084, 18.347], [1.011, 1.326, 15.773], [7.546, 1.881, 22.016], [5.803, 9.714, 23.117], [7.49, 6.944, 19.834], [3.74, 9.484, 19.048], [5.798, 0.472, 21.534], [7.541, 5.757, 23.494], [7.55, 7.132, 22.021], [4.047, 0.505, 23.49], [2.292, 2.993, 21.736], [9.299, 0.471, 21.53], [2.287, 5.72, 21.538], [9.32, 4.163, 18.026], [5.819, 9.269, 17.736], [0.682, 9.661, 19.053], [4.217, 4.788, 15.953], [0.544, 5.754, 23.498], [2.302, 9.714, 23.122], [7.525, 1.598, 19.888], [9.292, 2.999, 21.728], [6.027, 2.358, 12.493], [6.215, 10.051, 10.339], [8.224, 9.068, 13.723], [9.585, 5.03, 16.025], [3.594, 7.701, 15.214], [9.468, 9.95, 11.998], [4.084, 2.963, 17.374], [6.093, 5.372, 16.005], [6.007, 4.214, 17.914], [5.994, 1.585, 17.836], [9.155, 7.217, 14.015], [4.29, 3.629, 13.385], [0.648, 3.268, 16.322], [1.168, 9.863, 16.207], [0.083, 7.177, 15.526], [2.945, 5.562, 14.447], [7.032, 0.654, 14.833]]}, "structure_after_r2SCAN": {"cell_angstrom": [10.5, 10.5, 29.0], "elements": "Si O Si O O O O O O Si O O Si O O O Si O O O Si O O O Si O O O O O Si O Si Si Si Si Si Si O O O O O Si Si O O O Si O O Si O Si Si O O Si O Si O O O O Si O O O O O Si O O O O Hf O O O O Hf O O Hf O Hf Hf O O O O O Hf O Hf O Hf O Hf Hf Hf O Hf O Hf O Hf O Hf O O Hf O O Hf O Hf O O O O O O Hf Hf Hf Hf O O O O Hf O O O O O O O O O Hf O O Ca Ca O Ca O Ca Ca In O O In O O O O Ca O", "tags": "11010110011110111000000011111010111100011100100100101001100110111001000112222112122212121111211211121212221122211211221112111221122222221111221211111111111111111", "positions_angstrom": [[8.8, 3.72, 12.49], [8.105, 2.439, 13.187], [9.562, 9.841, 6.733], [10.271, 7.568, 12.056], [8.583, 8.67, 6.125], [9.971, 3.213, 11.497], [3.367, 1.589, 12.157], [3.155, 3.699, 8.289], [9.185, 4.072, 6.029], [4.175, 6.798, 11.049], [2.589, 10.226, 10.55], [0.989, 0.404, 12.727], [8.242, 7.44, 9.647], [2.905, 9.26, 8.021], [4.215, 8.17, 10.094], [5.888, 3.784, 9.974], [2.777, 8.896, 9.649], [1.441, 1.63, 7.724], [7.373, 2.01, 6.208], [2.531, 6.176, 7.738], [7.741, 3.559, 6.66], [5.068, 5.57, 8.018], [2.299, 7.861, 5.798], [6.284, 1.317, 8.48], [2.478, 0.213, 12.138], [1.471, 2.98, 10.042], [9.815, 7.161, 9.426], [1.942, 3.79, 12.573], [5.923, -0.364, 12.056], [8.574, 0.166, 7.75], [6.457, 9.551, 13.452], [7.752, 3.458, 8.315], [3.786, 8.276, 13.718], [6.891, 2.588, 9.409], [3.101, 2.811, 13.291], [7.978, 1.488, 14.564], [7.122, 0.737, 7.223], [2.515, 6.272, 6.121], [0.587, 4.054, 7.744], [3.161, 9.618, 13.107], [7.344, 2.593, 15.527], [3.465, 5.649, 10.137], [2.121, 0.061, 5.82], [1.067, 1.28, 6.155], [6.622, 5.089, 10.677], [4.037, 5.784, 5.644], [10.129, 0.573, 5.821], [1.647, 7.844, 10.094], [3.575, 5.255, 8.573], [0.416, 9.106, 7.245], [7.498, 4.402, 11.808], [7.108, 8.424, 6.824], [9.48, 4.885, 13.352], [5.492, 5.781, 6.458], [1.964, 9.177, 6.695], [8.025, 8.585, 10.722], [5.338, 8.544, 14.068], [1.657, 3.068, 8.46], [7.347, 8.009, 8.384], [0.934, 3.881, 11.285], [7.62, 5.945, 9.766], [6.373, 9.893, 6.665], [3.554, 7.14, 12.505], [0.784, 5.432, 10.834], [0.366, 6.993, 10.674], [0.985, 2.749, 5.446], [1.237, 5.369, 5.573], [7.394, 1.704, 10.608], [6.233, 7.219, 6.192], [6.572, 4.59, 6.132], [0.334, 4.105, 6.143], [5.639, 6.192, 11.32], [8.627, 1.236, 17.355], [1.56, 7.876, 21.048], [-0.203, 2.943, 22.863], [3.309, 6.762, 21.334], [5.054, 5.356, 20.849], [-0.117, 1.275, 19.238], [3.321, 1.164, 19.185], [6.813, 0.136, 22.8], [5.031, -0.05, 18.604], [3.305, 2.947, 22.861], [-0.197, 0.134, 22.806], [3.302, 1.512, 21.336], [1.469, 6.849, 17.105], [-0.191, 6.76, 21.341], [8.591, 5.214, 18.808], [6.801, 2.946, 22.859], [1.655, 3.865, 17.567], [8.383, 9.019, 16.93], [7.002, 5.716, 14.487], [9.293, 0.569, 14.362], [8.551, 4.095, 22.436], [2.522, 2.021, 14.58], [5.278, 5.192, 18.684], [1.547, 0.099, 20.851], [8.638, -0.192, 18.673], [3.37, 6.229, 18.944], [6.861, 2.48, 17.601], [1.551, 4.094, 22.436], [1.596, 0.027, 18.74], [5.053, 2.627, 21.041], [6.844, 7.863, 17.521], [3.301, 5.386, 22.802], [-0.201, 1.509, 21.334], [3.315, 8.195, 22.863], [1.351, 5.444, 18.718], [-0.276, 6.6, 19.197], [5.054, 4.096, 22.43], [6.808, 8.195, 22.861], [5.059, 7.879, 21.039], [3.482, 7.596, 17.17], [6.821, 3.986, 19.103], [8.552, 5.355, 20.855], [-0.292, 8.081, 16.7], [8.394, 6.426, 17.19], [8.562, 9.348, 22.432], [8.562, 7.877, 21.048], [-0.195, 4.11, 19.15], [1.385, 1.14, 17.033], [6.852, 9.236, 18.966], [-0.186, 8.192, 22.868], [5.236, 6.447, 17.017], [-0.104, 2.658, 17.666], [0.708, 0.936, 15.046], [6.804, 1.511, 21.33], [5.062, 9.344, 22.431], [6.74, 6.559, 19.178], [2.995, 9.136, 18.373], [5.056, 0.103, 20.849], [6.8, 5.388, 22.808], [6.809, 6.762, 21.335], [3.305, 0.136, 22.804], [1.55, 2.623, 21.051], [8.557, 0.102, 20.844], [1.545, 5.351, 20.853], [8.629, 3.732, 17.45], [5.109, 8.925, 17.129], [-0.035, 9.301, 18.44], [3.279, 4.772, 15.401], [-0.197, 5.384, 22.813], [1.56, 9.345, 22.436], [6.779, 1.217, 19.218], [8.551, 2.63, 21.043], [5.912, 1.956, 12.399], [6.41, 9.894, 10.044], [7.831, 8.706, 13.45], [8.724, 4.635, 15.522], [3.113, 7.708, 15.054], [9.55, 9.798, 12.413], [3.312, 2.657, 16.602], [5.243, 4.951, 15.112], [5.293, 3.876, 17.099], [5.246, 1.235, 17.164], [8.626, 6.836, 13.598], [4.582, 3.449, 13.404], [-0.153, 2.706, 15.592], [0.578, 9.472, 15.618], [-0.47, 6.808, 15.099], [1.627, 5.885, 14.67], [6.703, 0.474, 14.252]]}, "run_times": ["melt and quench of 2 cells with the learned potential PET-MAD, 64 runs (161 atoms): 2,178 to 7,550 s each on 4 vCPUs (AMD EPYC, Intel Xeon).", "r²SCAN relaxation, 127 runs (161 atoms): 115 to 838 s each on 16 vCPUs (AMD EPYC, Intel Xeon).", "HSE06 single point, 4 runs (161 atoms): 594 to 730 s each on 16 vCPUs (AMD EPYC)."]}